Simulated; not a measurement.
{"formula": "VPd12Al3", "space_group": "P4/mmm", "property": "orbital make-up of the electronic states", "method": {"name": "r²SCAN, with Löwdin's projections of the states", "program": "our DFT code", "known_error": "In our tests on 61 crystals, our DFT code and VASP agreed within 0.05 eV on a centre and 1 point on a share nine times in ten, but another choice of orbitals often changes a share by 10 to 60% of itself, and typically moves a centre by 0.1 eV, or by 0.3 for an early metal's d and 0.7 for a metal's p."}, "notes": ["Our DFT code projects the states on free atoms' orbitals, made orthogonal by Löwdin's method, and our own script averages over energy, so counts and shares are approximate.", "A shell's centre is the mean energy of the middle 80% of its filled states, over all its element's atoms, and its marks are the means around their 10% and 90% points. Its count includes its share of the bonds, so a formally empty shell has one too.", "Energies are from the Fermi level, and states are counted down to −12 eV, or −17 for V 3d and Al 3p. A shell may have gaps between its marks, so its centre is a mean and needn't be a level. Weight in a distant band can pull a mark far out, and the centre too.", "Densities of states are of both spins, and are converged to about 5%, except beside narrow peaks and in dips. Those at the Fermi level are averaged over about 0.1 eV, so beside a steep edge they take in its tail.", "The rest of the states lies in shells that aren't named, such as most elements' outer s, or in no orbital, as between the atoms. Most metals' empty p shells aren't projected on, so their neighbours' counts and shares take in part of that weight.", "The remaining notes are on the crystal's structure and ground state.", "r²SCAN can give a metal moments that are too large, or that the real one lacks, and can choose the wrong order."], "values": {"filled_shells": {"V 3d": {"electrons_per_atom": 3.6, "centre_eV": -2.1, "lower_mark_eV": -4.8, "upper_mark_eV": -0.3}, "Pd 4d": {"electrons_per_atom": 9.3, "centre_eV": -2.94, "lower_mark_eV": -4.9, "upper_mark_eV": -0.9}, "Al 3p": {"electrons_per_atom": 1.9, "centre_eV": -3.93, "lower_mark_eV": -6.0, "upper_mark_eV": -1.2}}, "states_at_the_fermi_level_per_eV_per_atom": 0.67, "mean_states_per_eV_per_atom_in_ranges_from_the_fermi_level": {"−1.5 to 0 eV": 1.07, "−0.3 to 0 eV": 0.88, "0 to 0.3 eV": 0.5, "0 to 1.5 eV": 0.4}, "shares_at_the_fermi_level_percent": {"Pd 4d": 69, "V 3d": 15, "Al 3p": 4, "the rest": 13}, "states_at_the_fermi_level_per_eV_per_atom_of_its_element": {"V 3d": 1.58, "Pd 4d": 0.61, "Al 3p": 0.14}}, "structure": {"cell": {"a": 3.869, "c": 15.497}, "sites": [["V", "1a", 0, 0, 0], ["Pd", "1c", 0.5, 0.5, 0], ["Pd", "1d", 0.5, 0.5, 0.5], ["Pd", "2h", 0.5, 0.5, 0.2486], ["Pd", "4i", 0, 0.5, 0.1236], ["Pd", "4i", 0, 0.5, 0.3746], ["Al", "1b", 0, 0, 0.5], ["Al", "2g", 0, 0, 0.254]], "relaxed_in": "r²SCAN", "starting_structure": "a calculated one from the Alexandria database"}, "ground_state": {"method": "r²SCAN", "program": "our DFT code", "energy_above_hull_meV_per_atom": 25, "magnetic_order": "antiferromagnetic"}, "notes_on_the_results": {"notes": ["Within 1.5 eV of the Fermi level the density of states, per eV and atom and averaged over about 0.1 eV, is highest (1.47) at the lower end of that range. Within 1.5 eV of the Fermi level it is lowest (0.24) at +1.10 eV."]}, "run_times": {"this_property": ["Our DFT code, r²SCAN single point with density of states, 2 runs (32 atoms, 720-point k-mesh for the density of states, spin-polarised): 4.6 min (147 k-points) and 6.5 min (400 k-points) on 16 vCPUs (Intel Xeon)."]}}